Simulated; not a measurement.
{"property": "XPS core-level shifts at a defect", "host": "Hf₀.₅Zr₀.₅O₂ in hafnia's polar orthorhombic form, with Hf and Zr in alternate (001) planes", "formula": "HfZrO4", "space_group": "Pc", "defect": "Ag on a site of Hf", "symbol": "Ag_Hf(-3)", "charge": -3, "series": ["Core-level shifts of the host's atoms around a guest on a site of Hf in Hf₀.₅Zr₀.₅O₂ in hafnia's polar orthorhombic form, with Hf and Zr in alternate (001) planes"], "method": "Every value is calculated by DFT, and not measured, in the plane-wave PAW program VASP 6.6.1. The cell has 144 sites, on a lattice from r²SCAN in our DFT code, with one mean-value k-point, a cutoff of 410 eV and the PAW files Ag, Hf_sv_GW, O and Zr_sv. The start is the lowest state of this charge in an earlier search of many sites, shapes and spins, in r²SCAN and HSE06. Its relaxation is in the meta-GGA r²SCAN, as a closed shell. That state's bonds, charges and core levels are used to choose at most three atoms, within 5.5 Å of the defect. On that structure, r²SCAN, the screened hybrid HSE06 and the GGA PBEsol give each one's binding energy as the difference of two total energies (ΔSCF), without and with a whole core hole. Its electron leaves the cell, the valence electrons relax, and the atoms and the other core electrons are held. The hole has no spin, and there is no spin–orbit coupling. Such an energy holds a constant of the PAW file, so only its shift is given, from a reference in the same supercell. Our own code aligns each cell with the perfect one by its far atoms' core levels, and takes out the potential of a charged defect's images, as Kumagai and Oba's point charges (Phys. Rev. B 89, 195205) in the crystal's calculated static permittivity. Bader charges are from critic2, with the smooth valence density summed in the whole density's basins, so they can differ from all-electron ones. The warm-ups start from neutral atoms' density, which in a charged cell draws a harmless warning from VASP's mixer (BRMIX).", "definitions": "A positive shift is to a higher binding energy. It's that between two peaks of one sample, with one Fermi level, in the limit of few defects. A defect that moves the Fermi level also moves all the peaks together, which isn't counted. A charged defect's own potential is counted, with no screening by free carriers or by a nearby defect of the other sign. The initial-state part is from the Kohn–Sham core level in the ground state, and the screening part is the rest, which is negative where the electrons screen the hole better than at the reference. The final state is the one that an SCF with a closed shell reached, and there are no satellites, widths or intensities. Few atoms lie beside a dilute defect, so a shift doesn't show that its peak could be seen. A small v is a vacancy.", "lab_check": "This method missed its lab check, whose mark was a mean miss of 25%. On 36 shifts of a host's atom with one or two known bonds changed, r²SCAN's mean miss was 0.63 eV, or 56% of the measured shifts' mean size (59% in HSE06 and 52% in PBEsol). Of the 34 that were measured at 0.3 eV or more, it gave 33 the right sign and 1 almost no shift, but it gave the smaller shift of Si–H in silicon the wrong sign. All are lines of O, C, Si, Ge or As, so no metal's line was checked, and none was measured at a lone defect in a bulk crystal. They are of the same bond at a surface, at an interface or in a film, where its strain, screening and charge differ. Our shift was too large in 13 of the 14 where our defect was charged (mostly O–H), and too small in 15 of the 22 where it was neutral. On 6 shifts between two forms of a guest, mostly in heavily doped or implanted samples, r²SCAN's mean miss was 2.55 eV (89%), with every sign right. Most of that miss is from two shifts in SiO₂ between forms of opposite charge, which it made about 2.5 times too large.", "known_error": "In our tests in r²SCAN, a cell about twice as large moved 35 shifts at 16 charged defects by a mean 0.02 eV (1.5% of their mean size) and at most 0.08, and 12 shifts at 6 neutral ones by a mean 0.04 eV (6%) and at most 0.15, at a deep defect in silicon. A cutoff of 600 eV with harder PAW files for the light elements moved 20 shifts by a mean 0.01 eV (0.7%). Like atoms' core levels in the perfect cells differ by up to 0.04 eV, and mostly by under 0.01, so a shift of under 0.1 eV means little. Searching 47 defects again, with three times the random moves, found a state that was over 0.1 eV lower at 5 of their 154 stable charges (3%), all in oxides.", "notes": ["Ag's own line isn't given, as this defect is the reference for Ag's other forms in this crystal.", "In our tests on a few gas molecules, this PAW file for Hf, with its frozen core, made Hf 4f shifts from the HfO₂ molecule's line about 0.3 eV (19%) larger than all-electron ΔSCF's in PySCF."], "lines": [{"line": "O 1s", "atom": "O3", "which": "the O whose bonds the defect changes most, or one of several such, which is on or near a site of its own, 2.3 Å from the nearest part of the defect", "neighbours_in_r²SCAN": "2 Zr at 2.09 to 2.11 Å, 1 Hf at 2.15 Å and 1 Ag at 2.32 Å", "Bader_charge_in_r²SCAN_e": -1.28, "against": "the line of O on the same kind of site in the perfect crystal", "shift_eV": {"r²SCAN": -0.99, "HSE06": -1.06, "PBEsol": -0.92}, "shift_from_the_mean_line_of_all_its_sites_eV": {"r²SCAN": -0.78, "HSE06": -0.83, "PBEsol": -0.7}, "agreement_between_methods": "The three methods agree on the sign. They span 0.14 eV, or 14% of their mean size.", "parts_in_r²SCAN_eV": {"initial_state": -0.85, "screening": -0.14}, "alignment_and_images_included_in_r²SCAN_eV": -0.44, "reference_sites_in_r²SCAN": [{"is_this_atom's": true, "share": 0.25, "neighbours": "2 Hf at 2.12 to 2.24 Å and 2 Zr at 2.15 to 2.26 Å", "Bader_charge_e": -1.34, "shift_from_the_mean_eV": 0.21}, {"share": 0.25, "neighbours": "2 Hf at 2.13 to 2.25 Å and 2 Zr at 2.13 to 2.26 Å", "Bader_charge_e": -1.34, "shift_from_the_mean_eV": 0.23}, {"share": 0.25, "neighbours": "2 Hf at 2.04 to 2.13 Å and 1 Zr at 2.17 Å", "Bader_charge_e": -1.32, "shift_from_the_mean_eV": -0.22}, {"share": 0.25, "neighbours": "2 Zr at 2.04 to 2.16 Å and 1 Hf at 2.13 Å", "Bader_charge_e": -1.32, "shift_from_the_mean_eV": -0.22}]}, {"line": "Zr 3d", "atom": "Zr17", "which": "of the Zr at and around the defect, the one with the largest initial-state shift, which is on or near a site of its own, 3.6 Å from the nearest part of the defect", "neighbours_in_r²SCAN": "7 O at 1.99 to 2.35 Å", "Bader_charge_in_r²SCAN_e": 2.64, "against": "the line of Zr in the perfect crystal", "shift_eV": {"r²SCAN": -0.72, "HSE06": -0.7, "PBEsol": -0.69}, "agreement_between_methods": "The three methods agree on the sign. They span 0.03 eV, or 4% of their mean size.", "parts_in_r²SCAN_eV": {"initial_state": -0.65, "screening": -0.07}, "alignment_and_images_included_in_r²SCAN_eV": -0.43, "reference_sites_in_r²SCAN": [{"neighbours": "7 O at 2.04 to 2.26 Å", "Bader_charge_e": 2.67}]}, {"line": "Hf 4f", "atom": "Hf18", "which": "of the Hf at and around the defect, the one with the largest initial-state shift, which is on or near a site of its own, 3.7 Å from the nearest part of the defect", "neighbours_in_r²SCAN": "7 O at 1.95 to 2.27 Å", "Bader_charge_in_r²SCAN_e": 2.61, "against": "the line of Hf in the perfect crystal", "shift_eV": {"r²SCAN": -0.66, "HSE06": -0.66, "PBEsol": -0.65}, "agreement_between_methods": "The three methods agree on the sign. They span 0.01 eV, or 2% of their mean size.", "parts_in_r²SCAN_eV": {"initial_state": -0.59, "screening": -0.07}, "alignment_and_images_included_in_r²SCAN_eV": -0.43, "reference_sites_in_r²SCAN": [{"neighbours": "7 O at 2.04 to 2.25 Å", "Bader_charge_e": 2.66}]}], "structure_in_r²SCAN": {"shape": "One Ag lies on a 7-fold site of Hf, with 7 O at 2.20 to 2.57 Å.", "largest_force_eV_per_Å": 0.03, "triplet_above_the_closed_shell_at_this_structure_and_k_point_eV": 3.22, "nearest_and_most_shifted_atoms": {"columns": "atom, x, y and z (Å from the defect's middle), Bader charge (e), and initial-state shift (eV; Hf 4f, O 1s and Zr 3d) from its own site in the perfect crystal, or for one of the defect's own atoms from its reference", "rows": ["Ag1 0.000 0.000 0.000 +0.70 –", "O2 -1.030 -1.722 -0.902 -1.25 -0.78", "O3 -1.550 1.177 1.271 -1.28 -0.85", "O4 1.852 -1.027 -0.972 -1.26 -0.74", "O5 0.482 -0.809 2.268 -1.27 -0.74", "O6 1.317 1.612 1.318 -1.30 -0.85", "O7 1.246 1.669 -1.420 -1.31 -0.95", "O8 -1.739 1.263 -1.413 -1.29 -0.80", "O9 -2.149 -1.611 1.781 -1.33 -0.39", "Zr10 2.262 0.142 2.500 +2.64 -0.62", "Zr11 2.271 0.118 -2.590 +2.66 -0.57", "Zr12 -0.345 2.425 2.435 +2.66 -0.51", "Zr13 -0.320 2.424 -2.532 +2.67 -0.52", "O14 0.529 -0.897 -3.406 -1.33 -0.47", "Hf15 2.623 2.442 -0.069 +2.64 -0.58", "Zr16 -0.374 -2.556 2.526 +2.63 -0.61", "Zr17 -0.351 -2.540 -2.581 +2.64 -0.65", "Hf18 2.619 -2.586 -0.082 +2.61 -0.59"]}, "primitive_cell_Å": ["0.0000 5.0511 0.0000", "-0.0077 0.0000 5.0781", "5.2654 0.0000 -0.0080"], "supercell_matrix": [[-2, 1, -1], [1, -2, -1], [-1, -2, 1]], "nearest_image_Å": 12.5}, "run_times": ["r²SCAN relaxation in VASP, with core levels and a triplet's single point (144 atoms): 1,550 s on 16 vCPUs (AMD EPYC).", "r²SCAN relaxation of the perfect cell in VASP, with core levels (144 atoms): 748 s on 16 vCPUs (AMD EPYC).", "r²SCAN single point in VASP, and its Bader charges in critic2, 2 runs (144 atoms): 205 to 243 s each on 16 vCPUs (AMD EPYC).", "r²SCAN single points without a core hole and with each, in VASP, from a semilocal warm-up, 4 runs (144 atoms): 438 to 1,721 s each on 16 vCPUs (AMD EPYC, Intel Xeon).", "HSE06 single point without a core hole, in VASP, from a semilocal warm-up, 2 runs (144 atoms): 1,256 to 1,276 s each on 16 vCPUs (AMD EPYC, Intel Xeon).", "HSE06 single point with a core hole, in VASP, from a semilocal warm-up, 9 runs (144 atoms): 953 to 1,571 s each on 16 vCPUs (AMD EPYC, Intel Xeon).", "PBEsol single points without a core hole and with each, in VASP, from a semilocal warm-up, 4 runs (144 atoms): 208 to 1,017 s each on 16 vCPUs (AMD EPYC).", "PBEsol single point without a core hole, in VASP, from a semilocal warm-up (144 atoms): 122 s on 16 vCPUs (AMD EPYC)."]}